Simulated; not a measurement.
{"formula": "CaGa2S4", "space_group": "Fddd", "property": "point defect", "of": {"defect": "Ca vacancy", "site": ["Ca", "8b", 0.125, 0.125, 0.625]}, "method": {"name": "r²SCAN supercell at one k-point, searched from several starting structures in PBEsol, corrected for its size, and set against HSE06's band edges", "program": "VASP 6.6.1, with our DFT code for the band edges and the permittivity, and pydefect 0.10.1 for the correction"}, "notes": ["The remaining notes are on the crystal's structure and ground state.", "The gap in r²SCAN is typically 20 to 30% too narrow, by our tests."], "caution": "Some of these results are doubtful; see the notes after them.", "structure": {"origin_choice": 2, "cell": {"a": 12.15, "b": 20.129, "c": 20.23}, "sites": [["Ca", "8a", 0.125, 0.125, 0.125], ["Ca", "8b", 0.125, 0.125, 0.625], ["Ca", "16g", 0.125, 0.125, 0.3728], ["Ga", "32h", 0.0861, 0.3043, 0.2498], ["Ga", "32h", 0.1243, 0.2617, 0.7507], ["S", "32h", 0.0008, 0.3439, 0.4986], ["S", "32h", 0.0015, 0.2502, 0.6653], ["S", "32h", 0.0014, 0.0002, 0.9147], ["S", "32h", 0.0158, 0.0814, 0.7512]], "relaxed_in": "r²SCAN", "starting_structure": "a calculated one from the Materials Project"}, "values": {"host_band_gap_eV": 3.95, "stable_charges": [2, 0, -2], "further_charges_may_be_stable": true, "transition_levels": [{"charges": "+2/0", "above_valence_band_eV": 0.65, "below_conduction_band_eV": 3.3}, {"charges": "0/-2", "above_valence_band_eV": 1.02, "below_conduction_band_eV": 2.93}], "formation_energy_with_fermi_level_at_valence_band_top_eV": {"+3": 1.2, "+2": 0.97, "+1": 2.12, "0": 2.26, "-2": 4.31}, "formation_energy_with_fermi_level_in_mid_gap_eV": 0.36, "growth_for_these_energies": {"favours_the_defect": "most", "chemical_potentials_from_elements_at_0_K_eV": {"Ca": -5.17}, "in_equilibrium_with": ["elemental S", "solid Ga₂S₃ from the Materials Project"]}, "opposite_growth": {"chemical_potentials_from_elements_at_0_K_eV": {"Ca": -3.72}, "in_equilibrium_with": ["solid CaS from the Materials Project", "solid GaS from the Materials Project"], "adds_to_formation_energy_eV": 1.45}, "capture_of_a_carrier": {"charge_before": 2, "captures": "electron", "zero_phonon_line_eV": 2.8, "relaxation_energy_eV": 1.21, "mean_phonon_energy_meV": 24, "huang_rhys_factor": 50.4, "classical_barrier_to_nonradiative_capture_eV": 0.52, "emission_peak_if_radiative_eV": 1.59, "emission_width_at_300_K_eV": 0.61}}, "ground_state": {"method": "r²SCAN", "program": "our DFT code", "energy_above_hull_meV_per_atom": 0, "magnetic_order": "none"}, "notes_on_the_results": {"notes": ["Charges from +4 to −2 were calculated, in a supercell of 56 atoms whose images lie 11.8 Å apart. There, at one mean-value k-point, away from Γ, VASP relaxed 50 defect structures with PBEsol, and then, with r²SCAN, the best at each charge that the defect held. A relaxation stops, often at its first step in the second functional, once it is predicted to gain under 4 meV more in the first or 8 meV in the second, and that gain is counted. One that runs out of steps may have up to 50 meV left. The size correction (after Kumagai and Oba) uses a static permittivity of 8.9 to 11.3 by axis. Of three sites it is on the one that is lowest at a charge of −2, by 0.01 and 0.06 eV in PBEsol. Its other charges were started only there, and on another site its levels may differ.", "Aligned by the mean electrostatic potential, HSE06's valence-band top lies 0.39 eV below r²SCAN's, and its conduction-band bottom 0.34 eV above r²SCAN's, whose gap is 3.22 eV with the supercell's settings. Unless it is said below, a deep level stays put while those edges move, so its depth changes by that edge's shift.", "The level (+2/0) takes more than one electron at once (negative U), and there the charge +1 lies 0.50 eV higher. The level (0/−2) takes more than one electron at once, but there the charge −1 lies 0.04 eV higher with its hole self-trapped (and its self-interaction taken out), so near that a negative U isn't shown.", "At a charge of −2, its 8 nearest S (at first 3.01 to 3.04 Å away) move about 0.1 Å outwards. At a charge of 0, one S atom nearby moves 1.6 Å, and then has 1 S at 2.12 Å and 2 Ga at 2.42 to 2.53 Å. At a charge of +2, one S atom nearby moves 3.5 Å, into the empty site, and then has 2 S at 2.12 to 2.19 Å.", "At a charge of +2 the defect can capture an electron from the conduction-band bottom, which frees 2.80 eV. The atoms then move, by 5.6 amu^½ Å in mass-weighted distance, and give 1.21 eV to phonons, so the emission peaks at 1.59 eV. Of that relaxation, 0.16 eV is the correction for the cell's size, mostly for the ions' polarisation beyond it. The motion and its forces are only those within the cell. By the forces that set off that motion, the phonons' mean energy is 24 meV, and so the Huang–Rhys factor is 50. That makes the band 0.40 eV wide at half its height in the cold, and 0.61 eV at 300 K. The two states' parabolas cross 0.52 eV up, which is the classical barrier to capture without light. Any error in HSE06's gap passes into these energies. This capture is at the level (+2/+1), 1.15 eV above the valence-band top and 2.80 eV below the conduction-band bottom. That isn't among the levels above, since the state at a charge of +1 misses being stable by 0.50 eV where it comes nearest. In that state, with one unpaired electron and 61% of the atoms' spin on one S, one S atom nearby moves 3.6 Å, into the empty site, and then has 1 S at 2.03 Å. Stiff modes rule the phonons' mean energy, so the Huang–Rhys factor is a lower bound. The electron is taken from its band's edge, though by this method it first traps itself in this crystal, by perhaps 0.17 eV, which would lower the zero-phonon line by as much. In our tests in GaN, this method's emission peaks were 0.15 to 0.9 eV too low.", "At a charge of +3, +2 and 0 at least one starting structure didn't settle, or rearranged the whole cell, and is left out. At a charge of 0 or above, the vacancy's holes can bond the anions around it in many ways. So further starting structures brought those anions together, or moved one towards the empty site. The most promising new structures, if any, were also relaxed in r²SCAN, and count where it finds them clearly lower. A still lower one isn't ruled out.", "With the Fermi level at the valence-band top, Ga on Ca's site and a distant vacancy of Ga together cost 0.6 eV less, so there this vacancy may turn into such a pair.", "With the Fermi level at the valence-band top, the formation energy is 1.99 eV at a charge of +4 and 3.33 eV at −1. By these runs those charges are never stable, and in a larger cell the defect may not keep +4.", "With the Fermi level less than 1.79 eV below the conduction-band bottom its energy is below zero, so it would form until it had pushed the Fermi level back.", "At a charge of +3, where it isn't stable, the last carriers may be the band's own, which only so small a cell holds near the defect. Only the nearest neighbours are listed, so longer bonds may be left out. HSE06 often makes so wide a gap too narrow, by a few tenths of an eV or, in the widest, by over 2 eV, so levels may lie further from one edge or both than is given, and one just inside the true gap may be missed. The edges' error also passes into the formation energies of charged states, and of those with a shallow or localised carrier."], "on_the_method": {"known_error": "This sort of defect wasn't checked systematically, but donors' levels deeper than 0.1 eV were 0.4 eV from measured ones on average, and anion vacancies' 0.6 eV; formation energies were 0.5 eV off for Schottky and Frenkel pairs, nearly all in halides, and a like calculation of neutral oxygen vacancies was 0.8 eV off."}}, "run_times": {"this_property": ["Our DFT code, r²SCAN single point (56 atoms, 2×2×2 k-mesh): 32 s on 4 vCPUs (AMD EPYC).", "Our DFT code, HSE06 single point with band energies (56 atoms, 4 k-points, bands at 4 k-points): 9.2 min on 32 vCPUs (AMD EPYC).", "Our DFT code, r²SCAN single point with band energies (56 atoms, 3×3×3 k-mesh, bands at 4 k-points): 23 s on 16 vCPUs (AMD EPYC).", "Our DFT code, r²SCAN DFPT Γ-point phonons, permittivity and Born charges with their ground state (56 atoms, 2×2×2 k-mesh, further k-points of its own for the field's response): 4.0 min on 16 vCPUs (AMD EPYC).", "pydefect, finite-size charge corrections, 58 runs: 2 to 3 s each on 4 vCPUs, summing to 2.0 min.", "Its runs, timed or not, include those on the perfect crystal, and any on an element, but not those behind its hull of competing phases."]}}